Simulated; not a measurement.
{"formula": "Mg2SiS4", "space_group": "Pnma", "property": "point defect", "of": {"defect": "Al on Mg's site", "site": ["Mg", "4a", 0, 0, 0]}, "method": {"name": "HSE06 supercell at one k-point, with the atoms held where r²SCAN left them after a search in PBEsol, and corrected for its size", "program": "VASP 6.6.1, with our DFT code for the band gap and the permittivities, and pydefect 0.10.1 for the correction", "known_error": "Twenty donors' levels were 0.13 eV from measured ones on average, but the eight deeper than 0.1 eV were 0.3 off and the worst 1.2."}, "notes": ["Only the nearest neighbours are listed, so longer bonds may be left out.", "The remaining notes are on the crystal's structure and ground state.", "The gap in r²SCAN is typically 20 to 30% too narrow, by our tests."], "caution": "Some of these results are doubtful; see the notes after them.", "values": {"host_band_gap_eV": 4.03, "stable_charges": [1, 0], "further_charges_may_be_stable": true, "transition_levels": [{"charges": "+1/0", "above_valence_band_eV": null, "below_conduction_band_eV": null}]}, "structure": {"cell": {"a": 12.722, "b": 7.434, "c": 5.926}, "sites": [["Mg", "4a", 0, 0, 0], ["Mg", "4c", 0.2312, 0.25, 0.4927], ["Si", "4c", 0.4105, 0.25, 0.9059], ["S", "4c", 0.065, 0.25, 0.739], ["S", "4c", 0.4078, 0.25, 0.2611], ["S", "8d", 0.1661, 0.5242, 0.2533]], "relaxed_in": "r²SCAN", "starting_structure": "a calculated one from the Materials Project"}, "ground_state": {"method": "r²SCAN", "program": "our DFT code", "energy_above_hull_meV_per_atom": 0, "magnetic_order": "none"}, "notes_on_the_results": {"notes": ["Charges from +1 to −1 were calculated, in a supercell of 56 atoms whose images lie 9.5 Å apart. There, at one mean-value k-point, away from Γ, VASP relaxed ten defect structures with PBEsol, and then, with r²SCAN, the best at each charge that the defect held. A relaxation stops, often at its first step in the second functional, once it is predicted to gain under 4 meV more in the first or 8 meV in the second, and that gain is counted. One that runs out of steps may have up to 50 meV left. The size correction (after Kumagai and Oba) uses a static permittivity of 8.5 to 9.5 by axis. Of two sites it is on the one that is lowest at a charge of +1, by 0.28 eV in PBEsol. Its other charges were started only there, and on another site its levels may differ.", "VASP then ran HSE06 on three of the defect's structures and on the perfect cell, with the atoms held. Those are the states that were stable in r²SCAN or might become so, and the hybrid hasn't tested any other charge. The valence-band top is the perfect cell's highest level, moved by r²SCAN's step from its k-point to the true top, and the gap of 4.0 eV is HSE06's by our DFT code.", "As the Fermi level rises through the gap, the defect's charge goes from +1 to 0. (+1/0) isn't settled: at a charge of 0, the study in r²SCAN, with self-interaction taken out, traps its electron, and the hybrid binds it less than that study does, and by under 0.6 eV if at all, on a structure from that study. It isn't known whether the defect can turn negative.", "Counting from the valence-band top, the study from r²SCAN's energies, in the same gap, has (+1/0) at 3.32 eV. That study's energy at a charge of 0 isn't plain r²SCAN's, whose self-interaction tends to spread a carrier. The trapped electron's energy is taken from its orbital, as calculated in the same structure without that carrier. Not all of that study's levels are settled.", "At a charge of +1, it has 6 S at 2.43 to 2.51 Å, where Mg had 6 S at 2.56 to 2.61 Å.", "With self-interaction taken out, the study in r²SCAN traps an electron 0.70 eV from the conduction-band bottom, at a charge of 0. Methods can differ by half an eV or more on such a carrier, even on one structure.", "These further numbers aren't settled. A state at a charge of 0 isn't counted, since a carrier is bound less than in r²SCAN with its self-interaction taken out. If it is counted, then by HSE06's own states, at +1 and 0, (+1/0) lies 0.39 eV below the conduction-band bottom.", "No starting structure put a second electron into the first one's distortion, so a state with two may lie lower than any here, which would deepen its level or add one.", "HSE06 often makes so wide a gap too narrow, by a few tenths of an eV or, in the widest, by over 2 eV, so levels may lie further from one edge or both than is given, and one just inside the true gap may be missed."]}, "run_times": {"this_property": ["Our DFT code, r²SCAN single point (28 atoms, 16 k-points): 14 s on 4 vCPUs (AMD EPYC).", "Our DFT code, HSE06 single point (28 atoms, 18 k-points): 57 s on 32 vCPUs (AMD EPYC).", "Our DFT code, r²SCAN single point with band energies (28 atoms, 40 k-points, bands at 4 k-points): 11 s on 16 vCPUs (AMD EPYC).", "Our DFT code, r²SCAN DFPT Γ-point phonons, permittivity and Born charges with their ground state (28 atoms, 16 k-points, further k-points of its own for the field's response): 87 s on 16 vCPUs (AMD EPYC).", "pydefect, finite-size charge corrections, 18 runs: 2 to 4 s each on 4 vCPUs, summing to 41 s.", "Its runs, timed or not, include those on the perfect crystal, and the semilocal search for the defect's structures."]}}